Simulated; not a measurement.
{"formula": "NH4B3O5", "space_group": "C2/c", "property": "spin–orbit splittings at the band edges", "method": {"name": "r²SCAN with spin–orbit coupling", "program": "dft", "known_error": "In our tests on 11 semiconductors with no atom heavier than tellurium, r²SCAN's split-off energies were typically 5% under the measured ones (in Carrier and Wei, arXiv:cond-mat/0403409), while its gaps are usually too narrow, and its spin splittings have had only one test against measurement (Sakano et al., arXiv:1205.3005)."}, "notes": ["The bands, and so the gap, were made self-consistent with spin–orbit coupling, with no atom moved.", "The crystal has an inversion, which with time reversal keeps every level twofold, so no band's spins are split.", "The remaining notes are on the crystal's structure and ground state.", "The gap in r²SCAN is typically 20 to 30% too narrow, by our tests."], "structure": {"cell": {"a": 9.799, "b": 8.806, "c": 9.233, "beta": 103.15}, "sites": [["N", "8f", 0.0842, 0.153, 0.4495], ["H", "8f", 0.0057, 0.1847, 0.5017], ["H", "8f", 0.0607, 0.0632, 0.3785], ["H", "8f", 0.1082, 0.246, 0.3913], ["H", "8f", 0.1744, 0.123, 0.5261], ["B", "8f", 0.0727, 0.4603, 0.9326], ["B", "8f", 0.1777, 0.2463, 0.8192], ["B", "8f", 0.2028, 0.4976, 0.2317], ["O", "8f", 0.0818, 0.492, 0.0956], ["O", "8f", 0.0897, 0.3005, 0.9052], ["O", "8f", 0.1548, 0.4443, 0.3614], ["O", "8f", 0.1847, 0.0926, 0.8024], ["O", "8f", 0.25, 0.1552, 0.2483]], "relaxed_in": "r²SCAN", "starting_structure": "a calculated one from the Materials Project"}, "values": {"r²SCAN_gap_without_the_coupling_eV": 6.45, "r²SCAN_gap_with_the_coupling_eV": 6.45, "valence_top_at": "Γ", "conduction_bottom_at": "Γ", "valence_spin_splitting_meV": 0, "valence_spin_splitting_coefficient_α_eV_Å": 0, "conduction_spin_splitting_meV": 0, "conduction_spin_splitting_coefficient_α_eV_Å": 0}, "ground_state": {"method": "r²SCAN", "program": "dft", "energy_above_hull_meV_per_atom": 0, "magnetic_order": "none"}, "notes_on_the_results": {"notes": ["Without the coupling, neither edge is a threefold level that lies clear of the other bands, so no split-off energy is given."]}, "run_times": {"this_property": ["r²SCAN+SOC single point with band energies (52 atoms, 30 k-points, with a search for the band edges over many further k-points): 20 s on 16 vCPUs (AMD EPYC)."]}}